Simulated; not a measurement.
{"formula": "C13H16N2O9", "space_group": "P2_1", "property": "Bader charges", "method": {"name": "r²SCAN+rVV10, with Bader's analysis of the density", "program": "our DFT code", "known_error": "In our tests on over 100 crystals, our DFT code's and VASP's mean charges of an element differed by 0.01 e in the median, and by about 0.3 e at most, in perchlorates, where our DFT code's match a calculation with all the electrons."}, "notes": ["Sites are numbered by element in the order of the structure's list, and are given only where an element's atoms differ by 0.05 e or more.", "A Bader charge is not an oxidation state: in a salt it's usually smaller, and in an alloy it also counts how the atoms share the space.", "Our own script averages the atoms' charges, and gives any maximum of the density on a bond between two like atoms of a non-metal or metalloid to those atoms.", "The remaining notes are on the crystal's structure and ground state.", "In a crystal of molecules, the gap in r²SCAN+rVV10 was typically 35 to 45% narrower than by G₀W₀ in our tests."], "values": {"mean_charges_e": {"C": 0.76, "H": 0.22, "O": -1.2, "N": -1.3}, "charges_of_unlike_sites_e": {"C1": 2.0, "C2": 0.56, "C3": 0.45, "C4": 0.44, "C5": 0.45, "C6": 0.87, "C7": 0.49, "C8": 0.03, "C9": 1.42, "C10": 1.62, "C11": -0.04, "C12": 1.6, "C13": -0.04, "H1": 0.12, "H2": 0.52, "H3": 0.09, "H4": 0.15, "H5": 0.11, "H6": 0.64, "H7": 0.14, "H8": 0.08, "H9": 0.05, "H10": 0.63, "H11": 0.09, "H12": 0.06, "H13": 0.09, "H14": 0.08, "H15": 0.09, "H16": 0.63, "O1": -1.18, "O2": -1.25, "O3": -1.24, "O4": -1.09, "O5": -1.14, "O6": -1.24, "O7": -1.14, "O8": -1.25, "O9": -1.26}, "mean_basin_volumes_Å3": {"C": 7.1, "H": 4.9, "O": 16.1, "N": 12.1}}, "structure": {"cell": {"a": 9.38, "b": 7.801, "c": 9.771, "beta": 107.28}, "sites": [["C", "2a", 0.0287, 0, 0.1885], ["C", "2a", 0.0618, 0.0292, 0.7998], ["C", "2a", 0.0845, 0.2192, 0.8353], ["C", "2a", 0.1007, 0.4881, 0.2794], ["C", "2a", 0.1503, 0.5398, 0.4379], ["C", "2a", 0.1877, 0.752, 0.2745], ["C", "2a", 0.2042, 0.727, 0.4341], ["C", "2a", 0.2216, 0.286, 0.9016], ["C", "2a", 0.2399, 0.4663, 0.9253], ["C", "2a", 0.2436, 0.2839, 0.5597], ["C", "2a", 0.381, 0.1869, 0.6368], ["C", "2a", 0.3828, 0.7582, 0.6571], ["C", "2a", 0.455, 0.2672, 0.2659], ["H", "2a", 0.0629, 0.5291, 0.4893], ["H", "2a", 0.117, 0.6929, 0.8915], ["H", "2a", 0.131, 0.9959, 0.731], ["H", "2a", 0.1209, 0.353, 0.2638], ["H", "2a", 0.1352, 0.8152, 0.4731], ["H", "2a", 0.2132, 0.9362, 0.9719], ["H", "2a", 0.2693, 0.8375, 0.2519], ["H", "2a", 0.3188, 0.204, 0.9339], ["H", "2a", 0.3522, 0.0869, 0.7014], ["H", "2a", 0.3858, 0.7617, 0.023], ["H", "2a", 0.4276, 0.1279, 0.558], ["H", "2a", 0.3912, 0.3099, 0.3358], ["H", "2a", 0.4161, 0.1393, 0.226], ["H", "2a", 0.4366, 0.3535, 0.1747], ["H", "2a", 0.4659, 0.2713, 0.7039], ["H", "2a", 0.4766, 0.9336, 0.0358], ["O", "2a", 0.1035, 0.929, 0.9265], ["O", "2a", 0.1165, 0.234, 0.5374], ["O", "2a", 0.1387, 0.0907, 0.2334], ["O", "2a", 0.1959, 0.5891, 0.2188], ["O", "2a", 0.2768, 0.4379, 0.5143], ["O", "2a", 0.2823, 0.7579, 0.7114], ["O", "2a", 0.3568, 0.7498, 0.5132], ["O", "2a", 0.3619, 0.5386, 0.9815], ["O", "2a", 0.3902, 0.881, 0.0561], ["N", "2a", 0.0375, 0.8232, 0.2048], ["N", "2a", 0.1111, 0.5619, 0.8787]], "relaxed_in": "r²SCAN+rVV10", "starting_structure": "a measured one from the Crystallography Open Database"}, "ground_state": {"method": "r²SCAN+rVV10", "program": "our DFT code", "energy_above_hull_meV_per_atom": 203, "magnetic_order": "none"}, "run_times": {"this_property": ["Our DFT code, r²SCAN+rVV10 single point with Bader charges (80 atoms, 60 k-points): 2.4 min on 16 vCPUs (Intel Xeon)."]}}